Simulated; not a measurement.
{"formula": "CdInPS", "space_group": "R3m", "property": "quasiparticle band gap", "method": {"name": "G₀W₀ from r²SCAN, without phonons or spin–orbit coupling, but for the values that name the coupling", "program": "dft", "known_error": "In our tests on 16 semiconductors with heavy atoms, none an oxide, G₀W₀ from r²SCAN missed the measured band gap by 0.2 eV on average without spin–orbit coupling, and by 0.13 with it."}, "notes": ["For the gap with spin–orbit coupling, each band edge is moved as the coupling moves it in r²SCAN.", "The DFT code gives the quasiparticle levels, and our own scripts extrapolate them in plane waves and k-points and interpolate them onto a denser mesh of k-points."], "values": {"band_gap_eV": 1.69, "gap_type": "direct", "valence_top_at": "Γ", "conduction_bottom_at": "Γ", "least_direct_gap_eV": 1.69, "numerical_error_eV": 0.06, "quasiparticle_weight_at_valence_top": 0.76, "quasiparticle_weight_at_conduction_bottom": 0.79, "gap_between_the_same_states_in_r²SCAN_eV": 1.19, "gap_between_the_same_states_with_bare_exchange_eV": 6.5, "band_gap_with_spin_orbit_eV": 1.66, "least_direct_gap_with_spin_orbit_eV": 1.66}, "structure": {"cell": {"a": 4.148, "c": 20.371}, "sites": [["Cd", "3a", 0, 0, 0], ["In", "3a", 0, 0, 0.4966], ["P", "3a", 0, 0, 0.1242], ["S", "3a", 0, 0, 0.6208]], "relaxed_in": "r²SCAN+rVV10", "starting_structure": "a calculated one, made by putting other elements into a structure from the Materials Project or the Crystallography Open Database and relaxing it with the learned potential PET-OMat"}, "ground_state": {"method": "r²SCAN+rVV10", "program": "dft", "energy_above_hull_meV_per_atom": 12, "band_gap_eV": 1.14, "magnetic_order": "none"}, "notes_on_the_results": {"notes": ["G₀W₀ starts from r²SCAN without rVV10, whose gap on this structure is 1.19 eV.", "On 108 k-points, with the screening and the empty bands cut off at 100 eV, G₀W₀'s gap is an unconverged 1.60 eV. Extrapolating the mesh, from 64 and 108 points, changes that by +0.04 eV. Extrapolating the basis, by runs with harder PAW files and cutoffs of up to 400 eV on a coarser mesh, and by a remainder that is fitted to higher cutoffs in small cells, changes it by +0.05 eV. The numerical error is about ±0.06 eV, mostly from the basis."]}, "run_times": {"this_property": ["G₀W₀@r²SCAN quasiparticle energies with their ground state, 6 runs (4 atoms): from 7 s (4 k-points, 252 bands, 100 eV screening cutoff) to 33 s (4 k-points, 1,864 bands, 400 eV screening cutoff) on 4 vCPUs (AMD EPYC), summing to 1.9 min.", "r²SCAN+rVV10 single point with band energies (4 atoms, 108 k-points, bands at 22 k-points): 6 s on 4 vCPUs (AMD EPYC).", "r²SCAN single point, 2 runs (4 atoms): 5 s (108 k-points) and 9 s (392 k-points) on 4 vCPUs (AMD EPYC).", "r²SCAN single point with band energies, 2 runs (4 atoms, 108 k-points): 5 s (bands at 3 k-points) and 8 s (bands at 68 k-points) on 4 vCPUs (AMD EPYC).", "r²SCAN+SOC single point with band energies (4 atoms, 108 k-points, with a search for the band edges over many further k-points): 7 s on 16 vCPUs (AMD EPYC).", "Together these used 11 vCPU-minutes."]}}